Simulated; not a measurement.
{"formula": "NaLiHfCl6", "space_group": "P-31c", "property": "refractive index and optical absorption", "method": {"name": "r²SCAN+rVV10 by independent particles, moved to HSE06's gap, without excitons, local fields, phonons or spin–orbit coupling", "program": "dft", "known_error": "In our tests on 54 crystals with direct gaps over 1.2 eV, it missed the refractive index measured below the gap by 3% on average, while Abbe numbers were about a quarter too high, and absorption near the edge was often only half the measured."}, "notes": ["The onsets rest on HSE06's gap, which is too narrow in such halides, and leave out excitons, which lower a real edge and so take back part of that error. In our tests on five, that gap lay from 1.5 eV under the measured edge of absorption to 0.3 above it.", "The remaining notes are on the crystal's structure and ground state.", "The gap of a halide in r²SCAN+rVV10 is typically 25 to 35% too narrow, by our tests."], "caution": "Some of these results are doubtful; see the notes after them.", "values": {"refractive_index_at_long_wavelengths": 1.78, "electronic_permittivity": 3.17, "refractive_index_at_589_nm": 1.81, "refractive_index_at_589_nm_by_polarisation": {"across c": 1.82, "along c": 1.81}, "birefringence_at_long_wavelengths": 0.007, "birefringence_at_589_nm": 0.007, "abbe_number": 33, "onset_of_direct_absorption_at_1_per_μm_eV": 5.57, "onset_above_band_gap_eV": 0.03, "onset_of_direct_absorption_at_10_per_μm_eV": 5.66, "direct_absorption_at_589_nm_per_μm": 0, "efficiency_of_an_ideal_solar_cell_0.5_μm_thick_by_direct_absorption_percent": 0.0}, "structure": {"cell": {"a": 6.391, "c": 11.994}, "sites": [["Na", "2b", 0, 0, 0], ["Li", "2c", "1/3", "2/3", 0.25], ["Hf", "2d", "2/3", "1/3", 0.25], ["Cl", "12i", 0.0099, 0.3615, 0.6328]], "relaxed_in": "r²SCAN+rVV10", "starting_structure": "a calculated one from the Alexandria database"}, "ground_state": {"method": "r²SCAN+rVV10", "program": "dft", "energy_above_hull_meV_per_atom": 0, "magnetic_order": "none"}, "notes_on_the_results": {"notes": ["Every transition is moved up by 0.95 eV, which makes the least direct gap 5.57 eV, as in HSE06. The band gap in HSE06 is 5.53 eV, and without phonons nothing is absorbed between the two.", "The transition across r²SCAN+rVV10's least direct gap, at M, is weak: its Kane energy 2|p|²/m is 0.29 eV, as a mean over polarisations (0.40 across c and 0.08 along c). That is summed over the 2 transitions within about 0.03 eV of the lowest. The first transition at that point whose mean Kane energy is 1 eV or more lies 0.49 eV higher. But absorption is strong just above that gap, so the transition across the least direct gap doesn't describe the edge.", "The polarisations' onsets lie close together: their spread, from where one reaches 1 per μm to where all do, is 0.03 eV.", "Up to 13 eV, the mean ε₂, smoothed by 0.1 eV, has peaks of 5.4 at 6.3 eV, 3.4 at 8.9 eV, 4.3 at 10.0 eV and 4.0 at 12.0 eV.", "Spin–orbit coupling, which is left out, narrows the least direct gap by 0.05 eV, and may move the onsets by as much."]}, "run_times": {"this_property": ["HSE06 single point with band energies (18 atoms, 18 k-points, bands at 4 k-points): 30 s on 16 vCPUs (AMD EPYC).", "r²SCAN+rVV10 single point with independent-particle optics (18 atoms, 48 k-points, 169 bands, k·p interpolation between the k-points): 49 s on 4 vCPUs (AMD EPYC).", "r²SCAN+rVV10 single point with independent-particle optics (18 atoms, 48 k-points, 1 k-point for the optics, 55 empty bands): 22 s on 4 vCPUs (AMD EPYC).", "Together these used 13 vCPU-minutes."]}}